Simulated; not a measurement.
{"formula": "SrTiO3", "space_group": "Pm-3m", "property": "a dopant's or impurity's charge states, levels and formation energy", "of": {"defect": "Si on Sr's site"}, "series": ["Guests on Sr's site in SrTiO3 (Pm-3m)", "Si on Sr's site in different crystals"], "results": {"r²SCAN": {"method": {"name": "r²SCAN supercell at one k-point, searched from several starting structures in PBEsol, corrected for its size, and set against HSE06's band edges", "program": "VASP 6.6.1 for the supercells and the alignment of the band edges, and our DFT code for the host's permittivities, gap in HSE06 and competing phases, with our own scripts for the search, the relaxations and the size correction", "known_error": "As it's run here, against 16 measured levels of s and p elements on a site (12 in Si or Ge), this method was 0.09 eV off on average, or 7% of the gap (34% at worst), where guessing mid-gap is 31% off. That passed our mark. It gave no value for 2 more. The tests of the method as it's run here weren't blind: the calculation, and our rules for which values count, were refined after results on those cases had been seen, though nothing was fitted to them. Formation energies were checked only for 8 interstitial 3d metals in Si, and were 0.43 eV (16%) from measured ones on average, and mostly too low.", "formation_energies": "They are VASP's, all lowered by 0.18 eV, which is our DFT code's difference from it on single points at a charge of +2, each with its own elements. That is because VASP's PAW files here are lighter. At a charge of 0 the shifted energy still lies about 0.11 eV below our DFT code's."}, "values": {"host_band_gap_in_HSE06_eV": 3.33, "stable_charges": [2, 0], "further_charges_may_be_stable": true, "transition_levels": [{"charges": "+2/0", "above_valence_band_eV": 3.18, "below_conduction_band_eV": 0.15}], "formation_energy_with_fermi_level_at_valence_band_top_eV": {"+2": -3.47, "0": 2.9}, "formation_energy_with_fermi_level_in_mid_gap_eV": -0.14, "growth_for_these_energies": {"favours_the_defect": "most", "chemical_potentials_from_elements_at_0_K_eV": {"Si": -0.46, "Sr": -2.73}, "in_equilibrium_with": ["solid Sr₂Ti₁₃O₂₂ (structure by analogy)", "solid SrSiO₃ from the Materials Project", "solid Sr₄Ti₅Si₄O₂₂ from the Materials Project"]}}, "bader_charges": {"method": "Bader's partition of r²SCAN's density in our DFT code, on VASP's structures and spins, in units of e. They are usually much smaller than formal charges.", "by_the_cell's_charge": {"+2": {"guest": 3.26, "atom_that_it_replaces": 1.63, "nearest_neighbours": [{"element": "O", "count": 4, "mean_charge": -1.54, "in_the_perfect_crystal": -1.32}]}, "0": {"guest": 1.76, "atom_that_it_replaces": 1.63, "nearest_neighbours": [{"element": "O", "count": 3, "mean_charge": -1.5, "in_the_perfect_crystal": -1.32}]}}}, "second_code": {"method": "Our DFT code repeated the stable states in r²SCAN as single points on VASP's structures and spins, with its own PAW files and its own energies of the elements. It then searched each for a lower electronic state, with the spin free and the atoms held. The structures, the band edges, any change in a larger supercell and any hydrogen-like estimate are taken from the first calculation, so those aren't checked.", "levels_above_valence_band": {"(+2/0)": {"VASP_eV": 3.18, "dft_eV": 3.24, "difference_as_percent_of_the_gap": 1.7}}, "formation_energy_from_the_elements_in_mid_gap": {"VASP_eV": 2.31, "dft_eV": 2.14, "difference_as_percent": -7.6}, "search_by_charge": {"+2": "It found no state more than 0.05 eV lower.", "0": "It found no state more than 0.05 eV lower."}}}, "HSE06": {"method": {"name": "HSE06 supercell at one k-point, with the atoms relaxed from where r²SCAN left them after a search in PBEsol, and corrected for its size", "program": "Our DFT code, after the semilocal runs in VASP 6.6.1, with our own scripts for the search, the relaxations and the size correction", "known_error": "As it's run here, against 18 measured levels of s and p elements on a site (13 in Si or Ge), this method was 0.08 eV off on average, or 9% of the gap (36% at worst), and mostly too high, where guessing mid-gap is 32% off. That passed our mark. The tests of the method as it's run here weren't blind: the calculation, and our rules for which values count, were refined after results on those cases had been seen, though nothing was fitted to them."}, "values": {"host_band_gap_eV": 3.33, "stable_charges": [2, 0], "further_charges_may_be_stable": true, "transition_levels": [{"charges": "+2/0", "above_valence_band_eV": 3.25, "below_conduction_band_eV": 0.08}]}}, "DD-RSH-CAM": {"method": {"name": "DD-RSH-CAM supercell at one k-point, with the atoms relaxed from where r²SCAN left them after a search in PBEsol, and corrected for its size", "program": "Our DFT code, after the semilocal runs in VASP 6.6.1, with our own scripts for the search, the relaxations and the size correction", "known_error": "As it's run here, against 16 measured levels of s and p elements on a site (13 in Si or Ge), this method was 0.10 eV off on average, or 10% of the gap (42% at worst), and mostly too high, where guessing mid-gap is 31% off. That passed our mark. It gave no value for 2 more. The tests of the method as it's run here weren't blind: the calculation, and our rules for which values count, were refined after results on those cases had been seen, though nothing was fitted to them."}, "values": {"host_band_gap_eV": 4.27, "stable_charges": [2, 0], "further_charges_may_be_stable": true, "transition_levels": [{"charges": "+2/0", "above_valence_band_eV": 3.76, "below_conduction_band_eV": 0.51}]}}}, "agreement": "The functionals r²SCAN, HSE06 and DD-RSH-CAM agree that this defect can turn positive (a donor level), and that it is stable at a charge of +2 and 0. A level counts here however deep it is, and needn't dope the crystal. Further charges may be stable in each. The one level that can be compared is (+2/0): r²SCAN, HSE06 and DD-RSH-CAM put it 95%, 98% and 88% of the way up their gaps, and differ by 10% of the gap. These results aren't independent: the hybrids start from r²SCAN's structures and spins, or from each other's, and try no other charge, and r²SCAN takes HSE06's band edges.", "formation_energy_from_the_elements_in_mid_gap": {"about": "The guest comes from its element at 0 K, and any atom that it replaces returns to its own, so no compound limits their chemical potentials. The Fermi level is in the middle of HSE06's gap, and each method has its own lowest charge there. The elements have r²SCAN's structures and magnetic orders in each method, but for weak moments and moves worth under 0.05 eV, and any change that r²SCAN found in a larger supercell is added in each. Unless it's noted otherwise, the r²SCAN and rev-vdW-DF2 values are VASP's, shifted by our DFT code's difference from it on single points in r²SCAN. The HSE06 value comes from the same code and supercells as its levels, with no dispersion forces. The rev-vdW-DF2 value comes from single points in VASP on r²SCAN's structures and spins, at each charge within 0.5 eV of the lowest in r²SCAN. HSE06's and rev-vdW-DF2's formation energies haven't been checked against measurements.", "r²SCAN": {"program": "VASP, shifted towards our DFT code", "charge": 2, "energy_eV": 2.14}, "HSE06": {"program": "our DFT code", "charge": 2, "energy_eV": 1.67, "by_charge_with_fermi_level_at_valence_band_top_eV": {"+2": -1.66, "0": 4.84}}, "rev-vdW-DF2": {"program": "VASP, shifted towards our DFT code", "charge": 2, "energy_eV": 2.29}, "agreement": {"on_the_sign": "they agree", "spread_eV": 0.62, "spread_as_percent_of_the_mean_size": 30}}, "explaining_quantities": {"about": "These are for the first supercell, and the charges that came out stable, except those whose energy is only an estimate. Each functional relaxes from the last one's structure, and stops once it's predicted to gain under 8 meV more (16 in r²SCAN, after its first step), so distances may be a few hundredths of an Å off its own minimum, or still the last one's. One k-point can split bonds that should be equal, by as much as 6% for a soft centre in a narrow gap, and so a splitting of that size doesn't show a real distortion. A guest's move off its site may be false too. Orbitals are Kohn–Sham ones at the supercell's one k-point, which misses the band edges, and count from that functional's own valence-band top with no correction for the cell's charge, so they aren't transition levels. The nearest atoms needn't all be bonded.", "host_band_edges_on_r²SCAN's_structure_with_the_mean_potentials_aligned": {"r²SCAN": {"valence_band_top_eV": 0.0, "conduction_band_bottom_eV": 2.24}, "HSE06": {"valence_band_top_eV": -0.7, "conduction_band_bottom_eV": 2.63}}, "r²SCAN": {"moments_and_shares": "within VASP's atomic spheres", "nearest_atoms_of_the_replaced_atom_Å": {"O": [2.76, 2.76, 2.76, 2.76, 2.76, 2.76, 2.76, 2.76, 2.76, 2.76, 2.76, 2.76]}, "by_charge": {"+2": {"nearest_atoms_Å": {"O": [1.64, 1.66, 1.66, 1.69, 2.79, 3.13, 3.39], "Ti": [2.55, 2.81, 3.33], "Sr": [3.11, 3.42]}, "guest_off_its_site_Å": 1.32, "largest_move_of_a_host_atom_Å": 0.94, "the_cell's_moment_μB": 0, "highest_filled_orbital": {"eV": -0.3, "percent_on_the_guest": 0}, "lowest_empty_orbital": {"eV": 2.6, "percent_on_the_guest": 0}}, "0": {"nearest_atoms_Å": {"O": [1.81, 1.82, 1.83, 2.99, 3.01, 3.03, 3.05, 3.07, 3.09], "Ti": [2.63, 3.23, 3.24]}, "guest_off_its_site_Å": 0.93, "largest_move_of_a_host_atom_Å": 0.3, "the_cell's_moment_μB": 0, "highest_filled_orbital": {"eV": 1.44, "percent_on_the_guest": 48}, "lowest_empty_orbital": {"eV": 2.66, "percent_on_the_guest": 0}}}}, "HSE06": {"moments_and_shares": "Hirshfeld's and Voronoi's, in our DFT code", "nearest_atoms_of_the_replaced_atom_Å": {"O": [2.76, 2.76, 2.76, 2.76, 2.76, 2.76, 2.76, 2.76, 2.76, 2.76, 2.76, 2.76]}, "by_charge": {"+2": {"nearest_atoms_Å": {"O": [1.63, 1.66, 1.66, 1.68, 2.83, 3.14, 3.41], "Ti": [2.55, 2.81, 3.34], "Sr": [3.11, 3.42]}, "guest_off_its_site_Å": 1.34, "largest_move_of_a_host_atom_Å": 0.94, "the_cell's_moment_μB": 0, "highest_filled_orbital": {"eV": -0.33, "percent_on_the_guest": 0}, "lowest_empty_orbital": {"eV": 3.83, "percent_on_the_guest": 0}}, "0": {"nearest_atoms_Å": {"O": [1.81, 1.81, 1.82, 3.01, 3.02, 3.04, 3.05, 3.06, 3.07], "Ti": [2.63, 3.26, 3.28]}, "guest_off_its_site_Å": 0.93, "largest_move_of_a_host_atom_Å": 0.29, "the_cell's_moment_μB": 0, "highest_filled_orbital": {"eV": 1.83, "percent_on_the_guest": 57}, "lowest_empty_orbital": {"eV": 3.91, "percent_on_the_guest": 0}}}}, "DD-RSH-CAM": {"moments_and_shares": "Hirshfeld's and Voronoi's, in our DFT code", "nearest_atoms_of_the_replaced_atom_Å": {"O": [2.76, 2.76, 2.76, 2.76, 2.76, 2.76, 2.76, 2.76, 2.76, 2.76, 2.76, 2.76]}, "by_charge": {"+2": {"nearest_atoms_Å": {"O": [1.63, 1.65, 1.65, 1.67, 2.85, 3.15, 3.42], "Ti": [2.55, 2.81, 3.34], "Sr": [3.11, 3.41]}, "guest_off_its_site_Å": 1.35, "largest_move_of_a_host_atom_Å": 0.95, "the_cell's_moment_μB": 0, "highest_filled_orbital": {"eV": -0.32, "percent_on_the_guest": 0}, "lowest_empty_orbital": {"eV": 4.78, "percent_on_the_guest": 0}}, "0": {"nearest_atoms_Å": {"O": [1.8, 1.8, 1.8, 3.03, 3.04, 3.05, 3.06, 3.07, 3.07], "Ti": [2.62, 3.25, 3.27]}, "guest_off_its_site_Å": 0.97, "largest_move_of_a_host_atom_Å": 0.28, "the_cell's_moment_μB": 0, "highest_filled_orbital": {"eV": 2.19, "percent_on_the_guest": 59}, "lowest_empty_orbital": {"eV": 4.8, "percent_on_the_guest": 0}}}}}, "structure": {"host": {"relaxed_in": "r²SCAN", "relaxed_by": "our DFT code", "cell": {"a": 3.907}, "sites": [["Sr", "1a", 0, 0, 0], ["Ti", "1b", 0.5, 0.5, 0.5], ["O", "3c", 0, 0.5, 0.5]], "starting_structure": "a measured one from the Crystallography Open Database"}, "defect_in_r²SCAN": {"supercell_vectors_Å": [[3.907, 7.813, 3.907], [3.907, 3.907, -7.813], [-3.907, 7.813, -3.907]], "the_16_nearest_atoms_from_the_guest_by_charge_Å": {"+2": [["O", 0.66, -1.46, -0.31], ["O", -0.74, 1.02, 1.08], ["O", 0.71, 1.22, -0.88], ["O", -1.38, -0.22, -0.94], ["Ti", -1.41, 1.87, -1.01], ["O", -1.42, -2.13, 1.11], ["Ti", -1.33, -2.3, -0.9], ["Sr", 0.75, -0.25, -3.01], ["O", 3.02, -0.25, -0.79], ["Ti", 2.75, 1.65, -0.89], ["O", 2.65, 1.82, 1.1], ["Sr", -3.24, -0.27, 1.07], ["O", -1.17, -0.29, 3.3], ["O", -1.38, 1.86, -2.8], ["Ti", 2.8, -2.13, -0.89], ["Ti", -1.12, 1.64, 3.09]], "0": [["O", 0.56, -1.21, -1.23], ["O", -1.25, 0.52, -1.21], ["O", -1.21, -1.26, 0.54], ["Ti", -1.49, -1.53, -1.52], ["O", -1.4, 0.56, 2.59], ["O", 0.58, 2.55, -1.49], ["O", -1.42, 2.62, 0.55], ["O", 0.58, -1.51, 2.59], ["O", 2.65, -1.44, 0.56], ["O", 2.66, 0.55, -1.47], ["Ti", -1.4, -1.41, 2.55], ["Ti", -1.41, 2.54, -1.44], ["Ti", 2.56, -1.42, -1.43], ["Sr", -3.39, 0.53, 0.51], ["Sr", 0.54, -3.4, 0.52], ["Sr", 0.55, 0.53, -3.41]]}}}, "notes": {"on all the methods": ["The perfect crystal gains by a distortion that a defect or a carrier set off in the larger supercell, so it is probably unstable at 0 K. These numbers count from the undistorted form, and a state whose cell has taken up that distortion comes out too low.", "Charges from +2 to 0 were calculated, in a supercell of 60 atoms whose images lie 9.6 Å apart. There, at one mean-value k-point, away from Γ, VASP relaxed 30 defect structures with PBEsol, and then, with r²SCAN, the best at each charge that the defect held. A relaxation stops, often at its first step in the second functional, once it is predicted to gain under 4 meV more in the first or 8 meV in the second (16 after its first step), and that gain is counted. One that runs out of steps may have up to 50 meV left. The size correction (after Kumagai and Oba) uses a static permittivity taken as over 200. In our DFT code's perturbation theory with r²SCAN a polar vibration is imaginary, at 91i cm⁻¹, so the crystal has no static permittivity of its own, and that vibration is taken as real and very soft. Of the structures in PBEsol, 16 began from random distortions, at charges of +2 and 0. Where PBEsol left other forms near the best there, the lowest few were relaxed in r²SCAN too. Last, three in PBEsol began from the best structure of a nearby charge. That stage found no clearly lower state that is counted.", "With r²SCAN, VASP also ran the states that are stable or nearly so in a larger supercell, of 130 atoms whose images lie 12.4 Å apart, but at a charge of +1, a distortion arises there by which the perfect crystal itself gains 0.05 eV. In that cell the formation energy differs from the first cell's by roughly −0.3 eV at a charge of +2, 0.0 eV at a charge of 0 and −0.1 eV at a charge of +1. That includes the effect of the cell's size, and where a state distorts the crystal, it is counted from the perfect crystal with that distortion. All these states keep the first cell's energies, which are less sure than usual, and the undistorted crystal is probably unstable at 0 K.", "No run was made at a negative charge, since the search stops where PBEsol shows no level of the defect's own for more electrons, so such a state isn't ruled out.", "Only the nearest neighbours are listed, so longer bonds may be left out.", "Every value leaves out spin–orbit coupling, which in r²SCAN narrows the host's gap by 0.02 eV (1%).", "The host was relaxed with its symmetry kept. On a coarser k-mesh that both codes took, VASP's gap with the supercell's PAW files differs from our DFT code's in HSE06 by −0.077 eV (−2.3%), and in DD-RSH-CAM by −0.089 eV (−2.1%). The conduction-band bottom is set by our DFT code's gap, so depths below it from VASP's cells would change by as much against VASP's own.", "DD-RSH-CAM's share of exact exchange comes from the electronic permittivity in r²SCAN, and wasn't made self-consistent. Fitted to the screening in the random-phase approximation on r²SCAN's bands, its inverse range is 1.43 Å⁻¹.", "The search can still miss a lower structure. In 91 settled defects of a random sample, twelve further random starting structures at each charge that they held lowered the least energy at some Fermi level by over 0.1 eV in 11, in r²SCAN's first supercell. The median of those falls was 0.4 eV (17% of the gap), and the largest 1.9 eV. Counting unstable charges too, 27 of 424 states fell by over 0.1 eV. This record's values include no such further random structures.", "To scale any error here, 0.1 eV is 3% of this crystal's gap in HSE06. The tests and other runs of ours that the methods' notes cite mostly used earlier builds of the programs."], "on r²SCAN": ["Aligned by the mean electrostatic potential, HSE06's valence-band top lies 0.70 eV below r²SCAN's, and its conduction-band bottom 0.39 eV above r²SCAN's, whose gap is 2.24 eV with the supercell's settings. Unless it is said below, a deep level stays put while those edges move, so its depth changes by that edge's shift.", "The level (+2/0) takes more than one electron at once (negative U), and there the charge +1 lies 0.14 eV higher by a hydrogen-like estimate.", "At a charge of +2, it has 5 O at 1.64 to 2.79 Å, where Sr had 12 O at 2.76 Å (of which 7 O are now 3.13 to 4.02 Å away), and lies 1.3 Å off the site, and 2 O atoms have moved 0.8 to 0.9 Å towards the defect's site. At a charge of 0, it has 3 O at 1.82 Å, where Sr had 12 O at 2.76 Å (of which 9 O are now 2.99 to 3.72 Å away), and lies 0.9 Å off the site.", "O₂ is taken as no richer than at 1000 K and 1 bar, and all else is at 0 K. With the Fermi level less than 1.74 eV above the valence-band top its energy is below zero, so it would form until it had pushed the Fermi level back.", "The level (+2/0) lies inside r²SCAN's own conduction band, and would leave the gap if it moved with that edge to HSE06's. In such a compound of Ti, HSE06's gap may be too wide as well as too narrow, and the levels' depths err with it. The edges' error also passes into the formation energies of charged states, and of those with a shallow or localised carrier.", "The chemical potentials rest on energies at 0 K in r²SCAN, by our DFT code, of the elements, the host and any competing phases, each relaxed within its symmetry and searched for lower magnetic states in small cells. Those phases were picked from lists of known and predicted crystals by earlier calculations and learned potentials' estimates, so one may have been missed. Unmeasured cells that seem to be only the host with a little of the guest weren't counted.", "The potentials depend on a compound of which our lists have no measured structure. If it isn't really so stable, the defect would usually cost less."], "on HSE06": ["Our DFT code then relaxed the perfect cell and three of the defect's structures in HSE06, on the same lattice. The perfect cell's atoms hardly moved. The valence-band top is the perfect cell's highest level, moved by HSE06's step from its k-point to the true top, and the gap of 3.3 eV is HSE06's by our DFT code.", "At each structure's end our DFT code searched for a lower electronic state, with the net spin free. The atoms were held in that search, so it can miss a state that is lower only once they have moved. For the states that count it found none more than 0.03 eV lower.", "As the Fermi level rises through the gap, the defect's charge goes from +2 to 0. (+2/0) lies 3.25 eV above the valence-band top and 0.08 eV below the conduction-band bottom. It takes more than one electron at once, but there the charge +1 lies 0.08 eV higher by a hydrogen-like estimate, so near that a negative U isn't shown. No negative state was found to be stable in the gap.", "Counting from the valence-band top, the study from r²SCAN's energies, in the same gap, has (+2/0) at 3.18 eV.", "At a charge of +2, it has 5 O at 1.63 to 2.83 Å, where Sr had 12 O at 2.76 Å (of which 7 O are now 3.14 to 4.08 Å away), and lies 1.3 Å off the site, and 2 O atoms have moved 0.8 to 0.9 Å towards the defect's site. At a charge of 0, it has 3 O at 1.81 Å, where Sr had 12 O at 2.76 Å (of which 9 O are now 3.01 to 3.70 Å away), and lies 0.9 Å off the site.", "The defect's own relaxation in HSE06 gained 0.10 eV at +2, 0.09 eV at +1 and 0.09 eV at 0.", "In such a compound of Ti, HSE06's gap may be too wide as well as too narrow, and the levels' depths err with it."], "on DD-RSH-CAM": ["Our DFT code then relaxed the perfect cell and three of the defect's structures in DD-RSH-CAM, on the same lattice. The perfect cell's atoms hardly moved. The valence-band top is the perfect cell's highest level, moved by DD-RSH-CAM's step from its k-point to the true top, and the gap of 4.3 eV is DD-RSH-CAM's by our DFT code. DD-RSH-CAM's share of exact exchange falls from 100% at short range to 18% at long range, which is the inverse of the crystal's electronic permittivity, and is half way between at 0.3 Å. Where a band edge is made of d levels whose shell isn't full, DD-RSH-CAM's gap can be far too wide: by 1 to 3 eV in the monoxides from MnO to NiO (Liu et al., 2020, J. Phys.: Condens. Matter 32, 015502). In our tests it is 0.7 eV too wide in TiO₂, whose shell is empty, and in LiCoO₂, whose cobalt has no moment, it is 6.5 eV where HSE06 gives 4.2.", "At each structure's end our DFT code searched for a lower electronic state, with the net spin free. The atoms were held in that search, so it can miss a state that is lower only once they have moved. For the states that count it found none more than 0.03 eV lower.", "As the Fermi level rises through the gap, the defect's charge goes from +2 to 0. (+2/0) lies 3.76 eV above the valence-band top and 0.51 eV below the conduction-band bottom. It takes more than one electron at once (negative U), and there the charge +1 lies 0.51 eV higher by a hydrogen-like estimate. No negative state was found to be stable in the gap.", "Counting from the valence-band top, the study from r²SCAN's energies, in HSE06's gap of 3.3 eV, has (+2/0) at 3.18 eV. That puts (+2/0) 0.15 eV below HSE06's conduction-band bottom.", "At a charge of +2, it has 5 O at 1.63 to 2.85 Å, where Sr had 12 O at 2.76 Å (of which 7 O are now 3.15 to 4.11 Å away), and lies 1.4 Å off the site, and 2 O atoms have moved 0.8 to 1.0 Å towards the defect's site. At a charge of 0, it has 3 O at 1.80 Å, where Sr had 12 O at 2.76 Å (of which 9 O are now 3.03 to 3.72 Å away), and lies 1.0 Å off the site.", "The defect's own relaxation in DD-RSH-CAM gained 0.16 eV at +2, 0.12 eV at +1 and 0.10 eV at 0."]}, "run_times": ["HSE06 single point, with a search for lower states, in our DFT code (60 atoms): 207 s on 8 vCPUs (AMD EPYC).", "HSE06 relaxation, with a search for lower states, in our DFT code, 4 runs (60 atoms): 83 to 1,053 s each on 8 vCPUs (AMD EPYC, Intel Xeon).", "HSE06 band edges of the host in our DFT code (5 atoms): 6 s on 16 vCPUs (AMD EPYC).", "DD-RSH-CAM single point, with a search for lower states, in our DFT code (60 atoms): 386 s on 8 vCPUs (AMD EPYC).", "DD-RSH-CAM relaxation, with a search for lower states, in our DFT code, 4 runs (60 atoms): 120 to 1,797 s each on 8 vCPUs (AMD EPYC, Intel Xeon).", "DD-RSH-CAM band edges of the host in our DFT code (5 atoms): 7 s on 16 vCPUs (AMD EPYC).", "HSE06 single point of a reference in our DFT code, 2 runs (1 to 2 atoms): 11 to 17 s each on 8 vCPUs (AMD EPYC).", "r²SCAN single point, with a search for lower states, in our DFT code, 3 runs (60 atoms): 32 to 57 s each on 8 vCPUs (AMD EPYC).", "r²SCAN single point of a reference in our DFT code, 2 runs (1 to 2 atoms): 3 s each on 8 vCPUs (AMD EPYC)."]}